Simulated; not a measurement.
{"title": "The resistivity that dilute Li adds to Ir", "method": "Plane-wave PAW DFT in our DFT code, at 570 eV with a Fermi–Dirac smearing of 0.1 eV. In a small cell of 64 sites, r²SCAN relaxed each defect from one or more shaken starts with no symmetry, and the lowest end was searched for lower electronic and magnetic states in each functional but LAK, which is run without spin, and only where r²SCAN finds no moment. A moment that gains under 0.01 eV is dropped. That form, and up to two within 0.2 eV of it, were then relaxed with their symmetry held in a large cell of 216 sites at the crystal's own lattice, which chose between them. The resistivity is that of a lone defect in the infinite metal, to all orders in the large cell's self-consistent potential (on 4×4×4 k-points), and is averaged over its equivalent sites and orientations. One at.% is one defect for each 100 of the crystal's atoms. PBEsol, RPBE and LAK take the same structure, scaled to their own volume of the crystal. It's the cold, dilute limit, with no phonons, clusters or Kondo effect, and with no spin–orbit coupling unless that is named.", "our tests": "In our r²SCAN tests on about ten symmetric defects in six good metals, a denser mesh or a smearing of 0.04 eV changed the resistivity by at most 2%, and a cell of half the size by at most 4% (or 5% for one very weak scatterer). On 28 impurities' places, about twice as many fresh starts of the same kinds found nothing lower by more than about 0.01 eV, but other kinds of start often did. The functionals' spread is no bound on the error. Where H, B, C, N, O, F, P, S, Cl or Ar stands for a host atom, it was also searched from farther off that site. That found a lower form or pair at about one site in five, as their records say. Other guests had that search only in a few roomy hosts. About 600 of the searched sites also had a wider search in VASP, which led to a still lower form or pair at about 4% of them, so some of the rest probably have one too.", "lab check": "This method passed its lab check on elemental metals. The main method differed from the measured residual resistivities of 67 solutes and vacancies, in 12 elemental metals, by 30% on average, where our limit for passing is 35%. The 6 vacancies were off by a factor of 1.6 on average (5 too high), and the 12 solutes in cobalt by a factor of 1.6 on average (11 too low). The worst was a magnetic solute, too low by a factor of 4.9 in r²SCAN, but within a quarter in three other functionals. The main method differed from 6 less certain values, among them Ru's only two, by a factor of 2.3 on average. We found no measurement for Rh, Ir or a compound.", "host": {"formula": "Ir", "structure": "fcc", "space group": "Fm-3m (225)", "a, b and c in r²SCAN, Å": [3.846, 3.846, 3.846]}, "defects": [{"defect": "Li on the Ir site", "the added resistivity in the dilute limit, in µΩ·cm per at.%, as a mean over directions": {"r²SCAN": 4.03, "PBEsol": 3.99, "RPBE": 4.03, "LAK": 4.15}, "the methods' range, as % of their mean": 4, "that resistivity from the small cell, in r²SCAN": {"relaxed": 3.96, "with the host's atoms left on their sites": 3.94, "relaxed, with spin–orbit coupling": 4.58}, "the relaxed defect, in r²SCAN": {"nearest atoms' distances from it, Å (and those of their sites in the perfect crystal)": ["12 Ir at 2.70 (2.72)"], "largest move of a host atom, Å": 0.02, "swelling of the crystal at a fixed number of sites, Å³, from the stress": -2.8, "Bader charge, e": 0.85}, "search": {"starts": 1}, "doubts": ["Some of these results are doubtful; see the notes after them."], "notes_on_the_results": {"doubts": ["Spin–orbit coupling, which these values lack, raises the small cell's by 16%."]}}], "series": ["The resistivity of Li in place of an atom in conductors for wiring", "The resistivity of foreign atoms on the Ir site of Ir"], "structures, in r²SCAN": {"crystal": {"primitive vectors, Å": [[0.0, 1.9228, 1.9228], [1.9228, 0.0, 1.9228], [1.9228, 1.9228, 0.0]], "atoms, Å": ["Ir 0 0 0"], "supercell, in primitive vectors": [[6, 0, 0], [0, 6, 0], [0, 0, 6]]}, "Li on the Ir site": {"place in the crystal, Å": [0.0, 0.0, 0.0], "nearest atoms, from there": ["Li 0 0 0", "Ir 1.911 1.911 0", "Ir -1.911 -1.911 0", "Ir 1.911 0 1.911", "Ir 0 -1.911 1.911", "Ir -1.911 0 -1.911", "Ir 0 1.911 -1.911", "Ir 0 1.911 1.911", "Ir -1.911 0 1.911", "Ir -1.911 1.911 0", "Ir 0 -1.911 -1.911", "Ir 1.911 0 -1.911", "Ir 1.911 -1.911 0", "Ir 0 0 3.821", "Ir 0 3.821 0", "Ir -3.821 0 0", "Ir 3.821 0 0", "Ir 0 -3.821 0", "Ir 0 0 -3.821"]}}, "run_times": ["r²SCAN relaxation of the perfect crystal in our DFT code (1 atoms): 4 s on 8 vCPUs (AMD EPYC).", "r²SCAN relaxations from several starts, without symmetry, in our DFT code (64 atoms): 1,103 s on 16 vCPUs (Intel Xeon).", "r²SCAN search for lower electronic states in our DFT code (64 atoms): 350 s on 16 vCPUs (AMD EPYC).", "PBEsol stresses of the perfect crystal, for its volume, in our DFT code (1 atoms): 7 s on 8 vCPUs (AMD EPYC).", "PBEsol search for lower electronic states in our DFT code (64 atoms): 169 s on 16 vCPUs (AMD EPYC).", "RPBE stresses of the perfect crystal, for its volume, in our DFT code (1 atoms): 7 s on 8 vCPUs (AMD EPYC).", "RPBE search for lower electronic states in our DFT code (64 atoms): 296 s on 16 vCPUs (Intel Xeon).", "r²SCAN relaxation in our DFT code (216 atoms): 99 s on 16 vCPUs (AMD EPYC).", "r²SCAN residual resistivity in our DFT code, 3 runs (64 to 216 atoms): 73 to 871 s each on 16 vCPUs (Intel Xeon 6975P-C, Intel Xeon Platinum 8488C).", "PBEsol residual resistivity in our DFT code (216 atoms): 774 s on 16 vCPUs (Intel Xeon 6975P-C).", "RPBE residual resistivity in our DFT code (216 atoms): 1,495 s on 16 vCPUs (Intel Xeon).", "LAK stresses of the perfect crystal, for its volume, in our DFT code (1 atoms): 8 s on 8 vCPUs (AMD EPYC).", "LAK residual resistivity in our DFT code (216 atoms): 776 s on 16 vCPUs (Intel Xeon 6975P-C).", "r²SCAN+SOC residual resistivity in our DFT code (64 atoms): 595 s on 16 vCPUs (Intel Xeon 6975P-C).", "r²SCAN single point on the perfect supercell in our DFT code, 2 runs (64 to 216 atoms): 8 to 52 s each on 16 vCPUs (AMD EPYC).", "PBEsol single point on the perfect supercell in our DFT code (216 atoms): 41 s on 16 vCPUs (AMD EPYC).", "RPBE single point on the perfect supercell in our DFT code (216 atoms): 55 s on 16 vCPUs (AMD EPYC).", "r²SCAN stresses of the perfect crystal, for its volume, in our DFT code (1 atoms): 6 s on 8 vCPUs (AMD EPYC)."]}